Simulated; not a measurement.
{"material": "amorphous SiO₂/largely crystalline HfO₂ with an oxide layer of 50% Ca and 50% Na", "family": "dipole layers between amorphous silica and largely crystalline hafnia", "design": {"dopant": "Na", "codopant": "Ca", "share": 50}, "added_cations_1e14_per_cm2": {"Ca": 3.63, "Na": 3.63}, "method": "Learned potentials made this structure. NEP89 quenched the two films, and PET-MAD relaxed them, and then, with every mass set to 25 u, melted the middle of the stack at 5000 K, held it at 3200 K for 4.5 ps, cooled it to 1400 K in 9 ps and then to 100 K, and relaxed it. r²SCAN at 500 eV (PAW, Γ point, dipole correction) then relaxed it for up to 12 steps, towards 0.12 eV/Å. Atoms tagged 0 stayed where the potentials put them, and those tagged 2 moved as one body. The undoped stacks' and crystalline oxides' values were calculated beforehand in the DFT code, with the same PAW files. A threshold shift is the vacuum step of a blank, which is the same stack with a layer of HfO₂, less this stack's.", "check_against_measurements": "This method missed its check: for six elements, differences between mean shifts were 0.32 V off, where 0.25 was allowed and predicting no change gives 0.44. That supports a large change's direction, and not its size. The other quantities are unchecked. No measured shift was compared for Ca. No measured shift was compared for Na.", "limits": "There is no silicon channel, gate metal or fixed charge, and the layer was put at the interface by hand. The potentials have no explicit long-range electrostatics. PET-MAD's energies favour large dipoles more than r²SCAN's do, so it probably exaggerates differences between layers. The slab's free faces can set its gap. The melt's height is fixed by an assumed volume for each oxide, which the added thickness mostly repeats.", "note": "This is one small glass. Its step scatters from glass to glass by 0.6 to 1.2 V, depending on the layer, so only the mean of many is a prediction. A state's shares are as the DFT code divides it among the atoms, and another division would give other shares.", "zero_of_the_shifts": "The blank only adds HfO₂ to HfO₂, which should shift nothing, yet its vacuum step lies 0.26 ± 0.05 V from that of the stack with no layer, for an unknown cause. So the zero of these shifts is unsure by about that much, and those from the blank were mostly more negative than the measured ones.", "threshold_shift_of_all_cells_V": {"mean": -1.185, "standard_error": 0.087, "cells": 128, "mean_from_the_stack_with_no_layer": -0.92}, "r2SCAN": {"vacuum_step_hafnia_less_silica_eV": 1.155, "slab_gap_eV": 2.886, "highest_filled_state_shares": {"O": 0.95, "Si": 0.0, "Hf": 0.05, "Na": 0.0, "Ca": 0.0}, "lowest_empty_state_shares": {"O": 0.63, "Si": 0.3, "Hf": 0.0, "Na": 0.04, "Ca": 0.03}, "threshold_shift_V": -2.039, "largest_force_left_eV_per_angstrom": 0.478, "dopants": {"Ca": {"effective_coordination_number": 4.25, "oxygen_bond_angstrom": 2.287, "share_of_its_oxygens_on_Si": 0.56, "share_of_its_oxygens_on_Hf": 0.56}, "Na": {"effective_coordination_number": 3.66, "oxygen_bond_angstrom": 2.295, "share_of_its_oxygens_on_Si": 0.73, "share_of_its_oxygens_on_Hf": 0.27}}, "Si_O_Si_bridges": 44, "oxygens_on_one_Si": 8, "O_O_bonds": 0}, "structure_from_the_learned_potentials": {"cell_angstrom": [10.5, 10.5, 28.0], "elements": "O Si O O O O Si O O O Si O O Si O O Si Si Si O O Si O O O Si Si O Si O O O Si O O Si Si O O Si O Si O Si O O O O Si Si O O Si O O Si O O Si O O O O O O O Si O O O Si O O O Hf O O O O O Hf O O Hf O O Hf O O O Hf O O O Hf O O O Hf O Hf O O O O O O O O O O O Hf O O Hf Hf Hf O O Hf O O Hf Hf Hf Hf Hf Hf Hf O O O Hf Hf Hf O O O O O O Hf O Na O Ca O Na O O Ca Ca O Na Ca Na O", "tags": "01001000101100110111010010110011010010011000100000010010000101110110111111221222111211221221211221211122211212222211212222212122211111112111121211111111111111", "positions_angstrom": [[7.891, 5.193, 6.208], [9.257, 1.774, 10.742], [6.822, 0.282, 7.937], [1.609, 0.13, 7.888], [2.186, 1.238, 10.016], [0.536, 1.276, 5.766], [8.693, 3.921, 6.872], [8.406, 7.182, 7.909], [3.149, 9.468, 11.893], [0.491, 7.145, 7.801], [8.87, 4.729, 9.956], [7.916, 1.97, 9.71], [2.058, 3.404, 5.258], [9.74, 7.282, 8.847], [9.743, 6.11, 9.964], [7.179, 8.919, 9.676], [4.563, 2.6, 8.146], [2.145, 5.875, 14.43], [3.866, 4.073, 12.654], [9.66, 3.614, 10.774], [5.439, 8.671, 7.641], [8.465, 9.166, 10.633], [3.94, 5.146, 5.119], [1.858, 6.798, 5.528], [2.823, 5.275, 12.979], [4.308, 0.776, 5.817], [5.925, 5.619, 10.819], [2.563, 7.433, 14.328], [6.03, 9.64, 8.791], [7.02, 7.79, 5.735], [5.826, 9.517, 12.288], [4.466, 1.204, 11.579], [7.302, 1.797, 8.203], [9.772, 8.632, 9.755], [4.41, 7.724, 5.373], [0.564, 7.515, 6.205], [6.612, 8.107, 12.616], [9.622, 7.086, 5.577], [4.414, 2.258, 5.069], [3.341, 2.044, 10.797], [8.784, 0.131, 11.106], [1.221, 1.483, 8.69], [6.127, 2.892, 8.244], [3.434, 6.524, 5.855], [4.896, 4.598, 11.491], [3.928, 3.719, 7.192], [5.436, 10.142, 5.46], [4.317, 1.161, 7.409], [8.194, 6.815, 6.328], [3.628, 3.622, 5.603], [8.135, 2.38, 6.919], [4.624, 3.352, 13.796], [0.884, 2.815, 6.187], [3.536, 6.479, 7.465], [10.316, 1.452, 9.443], [1.424, 10.497, 6.266], [8.848, 4.271, 8.432], [2.868, 0.084, 5.53], [5.616, 8.594, 6.024], [9.643, 1.903, 12.376], [0.703, 9.109, 5.947], [5.852, 6.968, 11.705], [2.721, 3.086, 11.874], [4.828, 9.932, 9.81], [10.112, 3.799, 6.098], [3.98, 2.884, 9.59], [3.973, 6.738, 8.939], [1.507, 2.741, 7.703], [5.335, 6.02, 9.325], [8.146, 8.322, 12.015], [4.526, 10.07, 11.458], [2.994, 7.363, 9.924], [3.149, 3.364, 18.916], [6.578, 8.678, 18.91], [10.119, 0.626, 21.402], [8.371, 10.01, 21.115], [8.491, 0.917, 17.292], [6.619, 9.688, 22.927], [8.37, 7.286, 20.923], [8.367, 2.037, 20.915], [10.112, 4.866, 17.682], [5.07, 3.641, 17.152], [8.365, 6.185, 17.254], [4.868, 8.54, 22.504], [10.077, 6.141, 19.274], [6.713, 0.371, 15.374], [1.368, 8.542, 22.508], [1.368, 4.764, 21.117], [10.158, 0.908, 19.231], [4.868, 10.011, 21.112], [8.368, 3.287, 22.501], [6.642, 3.423, 19.16], [8.369, 4.761, 21.115], [1.288, 3.69, 17.237], [8.342, 7.605, 18.745], [3.12, 1.995, 22.871], [3.123, 7.246, 22.88], [4.691, 0.962, 17.242], [6.618, 5.875, 21.406], [1.278, 6.157, 17.35], [10.152, 10.111, 17.254], [1.442, 0.885, 17.263], [4.866, 4.763, 21.116], [6.615, 7.247, 22.875], [6.618, 1.995, 22.869], [3.135, 6.13, 19.185], [8.354, 3.692, 17.24], [4.865, 7.288, 20.92], [3.148, 8.67, 19.132], [4.866, 2.037, 20.915], [10.115, 1.994, 22.874], [1.368, 10.012, 21.114], [3.118, 0.626, 21.4], [1.365, 7.29, 20.925], [10.121, 8.658, 18.811], [8.413, 2.232, 18.794], [8.37, 8.54, 22.506], [3.018, 4.881, 17.518], [3.117, 9.688, 22.928], [1.365, 2.039, 20.918], [4.867, 3.287, 22.501], [10.12, 9.686, 22.931], [10.116, 7.244, 22.883], [1.367, 7.566, 18.764], [10.118, 5.877, 21.409], [1.34, 2.249, 18.764], [1.367, 3.29, 22.503], [6.62, 0.624, 21.4], [3.117, 5.878, 21.408], [6.709, 10.214, 17.28], [10.109, 3.437, 19.098], [3.112, 0.882, 19.306], [6.609, 0.896, 19.107], [6.678, 4.846, 17.754], [4.899, 7.568, 18.794], [4.894, 2.284, 18.796], [6.618, 4.436, 22.929], [6.652, 6.153, 19.301], [8.28, 8.896, 17.1], [1.546, 8.897, 17.138], [5.047, 6.195, 17.291], [10.118, 4.435, 22.931], [3.106, 10.112, 17.722], [3.116, 4.436, 22.931], [8.65, 7.586, 15.303], [0.634, 5.336, 14.341], [0.471, 3.759, 12.694], [7.408, 5.054, 10.6], [1.8, 9.304, 10.055], [10.025, 9.933, 15.27], [4.736, 8.905, 17.061], [4.651, 7.336, 15.376], [8.554, 0.381, 13.955], [3.168, 5.276, 15.546], [1.492, 9.287, 14.532], [5.304, 2.117, 15.392], [3.229, 7.321, 12.133], [6.601, 7.702, 14.14]]}, "structure_after_r2SCAN": {"cell_angstrom": [10.5, 10.5, 28.0], "elements": "O Si O O O O Si O O O Si O O Si O O Si Si Si O O Si O O O Si Si O Si O O O Si O O Si Si O O Si O Si O Si O O O O Si Si O O Si O O Si O O Si O O O O O O O Si O O O Si O O O Hf O O O O O Hf O O Hf O O Hf O O O Hf O O O Hf O O O Hf O Hf O O O O O O O O O O O Hf O O Hf Hf Hf O O Hf O O Hf Hf Hf Hf Hf Hf Hf O O O Hf Hf Hf O O O O O O Hf O Na O Ca O Na O O Ca Ca O Na Ca Na O", "tags": "01001000101100110111010010110011010010011000100000010010000101110110111111221222111211221221211221211122211212222211212222212122211111112111121211111111111111", "positions_angstrom": [[7.891, 5.193, 6.208], [9.306, 1.808, 10.738], [6.822, 0.282, 7.937], [1.609, 0.13, 7.888], [2.192, 1.181, 9.99], [0.536, 1.276, 5.766], [8.693, 3.921, 6.872], [8.406, 7.182, 7.909], [3.205, 9.358, 11.911], [0.491, 7.145, 7.801], [8.801, 4.74, 9.958], [7.926, 1.995, 9.698], [2.058, 3.404, 5.258], [9.74, 7.282, 8.847], [9.677, 6.124, 9.973], [7.216, 8.967, 9.651], [4.563, 2.6, 8.146], [2.314, 5.847, 14.615], [3.72, 4.033, 12.69], [9.57, 3.645, 10.813], [5.439, 8.671, 7.641], [8.523, 9.225, 10.583], [3.94, 5.146, 5.119], [1.858, 6.798, 5.528], [2.515, 5.105, 13.022], [4.308, 0.776, 5.817], [5.864, 5.626, 10.86], [2.597, 7.377, 14.235], [6.03, 9.64, 8.791], [7.02, 7.79, 5.735], [5.884, 9.521, 12.252], [4.427, 1.145, 11.568], [7.302, 1.797, 8.203], [9.814, 8.663, 9.691], [4.41, 7.724, 5.373], [0.564, 7.515, 6.205], [6.73, 8.137, 12.532], [9.622, 7.086, 5.577], [4.414, 2.258, 5.069], [3.328, 2.0, 10.78], [8.852, 0.186, 11.025], [1.221, 1.483, 8.69], [6.127, 2.892, 8.244], [3.434, 6.524, 5.855], [4.78, 4.739, 11.642], [3.928, 3.719, 7.192], [5.436, 10.142, 5.46], [4.317, 1.161, 7.409], [8.194, 6.815, 6.328], [3.628, 3.622, 5.603], [8.135, 2.38, 6.919], [4.462, 3.109, 13.685], [0.884, 2.815, 6.187], [3.536, 6.479, 7.465], [10.318, 1.549, 9.4], [1.424, 10.497, 6.266], [8.848, 4.271, 8.432], [2.868, 0.084, 5.53], [5.616, 8.594, 6.024], [9.898, 1.904, 12.317], [0.703, 9.109, 5.947], [5.901, 7.05, 11.599], [2.656, 3.072, 11.771], [4.81, 9.886, 9.801], [10.112, 3.799, 6.098], [3.986, 2.862, 9.594], [3.831, 6.585, 8.99], [1.507, 2.741, 7.703], [5.213, 5.918, 9.361], [8.242, 8.306, 11.898], [4.559, 10.018, 11.457], [2.801, 7.182, 9.946], [3.897, 3.431, 18.632], [7.269, 8.733, 18.554], [10.841, 0.682, 21.002], [9.094, 10.066, 20.715], [9.192, 1.052, 16.768], [7.342, 9.744, 22.527], [9.092, 7.342, 20.523], [9.089, 2.092, 20.515], [10.862, 4.963, 17.073], [5.721, 3.71, 16.754], [9.028, 6.29, 16.821], [5.59, 8.596, 22.104], [10.824, 6.188, 18.781], [7.189, 0.395, 15.077], [2.09, 8.598, 22.108], [2.09, 4.819, 20.717], [10.839, 0.975, 18.805], [5.59, 10.067, 20.712], [9.09, 3.343, 22.101], [7.381, 3.498, 18.702], [9.091, 4.817, 20.715], [2.114, 3.766, 16.9], [9.062, 7.65, 18.363], [3.842, 2.051, 22.471], [3.845, 7.302, 22.48], [5.366, 1.021, 16.94], [7.341, 5.931, 21.006], [2.091, 6.268, 16.881], [10.893, 10.172, 16.964], [2.163, 0.978, 16.9], [5.588, 4.819, 20.716], [7.337, 7.303, 22.475], [7.34, 2.051, 22.469], [3.842, 6.185, 18.826], [9.038, 3.78, 16.724], [5.587, 7.343, 20.52], [3.847, 8.72, 18.791], [5.588, 2.092, 20.515], [10.837, 2.05, 22.474], [2.09, 10.068, 20.714], [3.84, 0.682, 21.0], [2.087, 7.345, 20.525], [10.828, 8.711, 18.478], [9.138, 2.33, 18.34], [9.092, 8.595, 22.106], [3.839, 4.899, 17.216], [3.839, 9.744, 22.528], [2.087, 2.095, 20.518], [5.589, 3.343, 22.101], [10.842, 9.742, 22.531], [10.838, 7.3, 22.483], [2.063, 7.599, 18.388], [10.84, 5.933, 21.009], [2.054, 2.342, 18.387], [2.089, 3.346, 22.103], [7.342, 0.68, 21.0], [3.839, 5.934, 21.008], [7.337, 10.253, 16.981], [10.801, 3.506, 18.543], [3.812, 0.957, 18.941], [7.346, 0.961, 18.713], [7.39, 4.936, 17.312], [5.598, 7.632, 18.439], [5.62, 2.358, 18.44], [7.34, 4.492, 22.529], [7.364, 6.205, 18.884], [8.976, 9.018, 16.785], [2.239, 8.976, 16.816], [5.68, 6.251, 16.917], [10.84, 4.491, 22.531], [3.786, 10.177, 17.405], [3.838, 4.492, 22.531], [8.989, 7.72, 14.96], [0.82, 5.181, 14.877], [0.529, 3.826, 12.734], [7.318, 5.012, 10.575], [1.806, 9.268, 10.086], [10.765, 10.072, 14.993], [5.415, 8.981, 16.734], [4.871, 7.407, 15.161], [9.215, 0.905, 14.388], [3.764, 5.307, 15.192], [2.065, 9.469, 13.994], [5.696, 2.078, 15.046], [3.144, 7.163, 12.113], [6.792, 7.627, 14.012]]}, "run_times": ["melt and quench of 2 cells with the learned potential PET-MAD, 64 runs (158 atoms): 2,185 to 5,118 s each on 4 vCPUs (AMD EPYC, Intel Xeon).", "r²SCAN relaxation, 128 runs (158 atoms): 114 to 1,376 s each on 16 vCPUs (AMD EPYC, Intel Xeon).", "HSE06 single point, 4 runs (158 atoms): 381 to 628 s each on 16 vCPUs (AMD EPYC)."]}